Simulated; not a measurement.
{"series": "Binding of C₂H₃N₃, to give Bi(III) with n × 1,2,4-triazole, at a net charge of +3", "what_changes": "the number of ligands, n", "about": "These values are gathered from the members' own records, and the series may have further members that aren't given here. A pair of members is compared in the methods that have both. The methods disagree on it if two put it in opposite orders, each by more than any stated margin, and it's otherwise too close to tell if one is within that margin. Signs are counted likewise. A percentage is null where the mean size is within the margin. Agreement between methods doesn't show that they're right.", "quantities": [{"quantity": "log₁₀ K of binding, with 12 outer waters", "methods_and_checks": ["Single points in def2-TZVPD and SMD water, with any CCSD(T) in a local approximation (DLPNO) and near its basis limit, on B3LYP-D4's structures and vibrations of the lowest forms that a learned potential proposed, at 25 °C. Any CCSD(T) has ωB97M-V's outer waters. All methods share their arrangements, which scatter by about 6 kJ/mol a solute, so small differences between members may be chance. Against 553 binding constants that were measured, or follow from measured constants, ωB97M-V's values with 12 outer waters were 2.5 powers of ten off on average (50% of their mean size), with a mean error of +1.8. The other methods' average misses were: PBE0-D3(BJ) 3.3, r²SCAN-D4 2.9, CCSD(T) 2.5 (on 131). Between like-charged cases that differ only in the ion or the ligand, the 2741 changes were off by 67% of their measured mean size, and 92% of the 1754 of a power of ten or more had the right sign. Within one oxidation state, the 2708 changes were off by 67% of their measured mean size, and 92% of the 1736 of a power of ten or more had the right sign. The check of ωB97M-V, whose marks were 2 powers of ten, 50% and 85%, was missed."], "members": [{"member": "n = 1", "note": "[Bi(H₂O)₈]³⁺ + C₂H₃N₃ ⇌ [Bi(C₂H₃N₃)(H₂O)₇]³⁺ + H₂O.", "ωB97M-V": 1.2, "PBE0-D3(BJ)": 0.8, "r²SCAN-D4": 0.7}, {"member": "n = 2", "note": "[Bi(C₂H₃N₃)(H₂O)₇]³⁺ + C₂H₃N₃ ⇌ [Bi(C₂H₃N₃)₂(H₂O)₆]³⁺ + H₂O.", "ωB97M-V": 1.5, "PBE0-D3(BJ)": 1.4, "r²SCAN-D4": 1.1}], "agreement": {"margin": 0.5, "all methods": {"on_each_member's_sign": {"agree": 2, "disagree": 0}, "on_each_pair's_order": {"agree": 0, "disagree": 0, "too_close_to_tell": 1}}, "PBE0-D3(BJ) against ωB97M-V": {"on_each_member's_sign": {"agree": 2, "disagree": 0}, "on_each_pair's_order": {"agree": 0, "disagree": 0, "too_close_to_tell": 1}, "mean_difference": -0.25, "mean_absolute_difference_as_percent_of_the_mean_size": 18.5, "mean_absolute_difference_in_changes_between_members_as_percent_of_their_mean_size": null}, "r²SCAN-D4 against ωB97M-V": {"on_each_member's_sign": {"agree": 2, "disagree": 0}, "on_each_pair's_order": {"agree": 0, "disagree": 0, "too_close_to_tell": 1}, "mean_difference": -0.45, "mean_absolute_difference_as_percent_of_the_mean_size": 33.3, "mean_absolute_difference_in_changes_between_members_as_percent_of_their_mean_size": null}}}, {"quantity": "log₁₀ K of binding, with no outer waters", "methods_and_checks": ["Single points in def2-TZVPD and SMD water, with any CCSD(T) in a local approximation (DLPNO) and near its basis limit, on B3LYP-D4's structures and vibrations of the lowest forms that a learned potential proposed, at 25 °C. Each species' form was chosen by ωB97M-V, allowing for outer waters, and so needn't be its lowest without them, or in another method. Against 553 binding constants that were measured, or follow from measured constants, ωB97M-V's values with no outer waters were 9.3 powers of ten off on average (185% of their mean size), with a mean error of +9.3. The other methods' average misses were: PBE0-D3(BJ) 10.0, r²SCAN-D4 10.1, LC-ωPBE-D3(BJ) 10.4, CCSD(T) 9.1 (on 188). Between like-charged cases that differ only in the ion or the ligand, the 2741 changes were off by 121% of their measured mean size, and 93% of the 1754 of a power of ten or more had the right sign. Within one oxidation state, the 2708 changes were off by 120% of their measured mean size, and 93% of the 1736 of a power of ten or more had the right sign. The check of ωB97M-V, whose marks were 2 powers of ten, 50% and 85%, was missed."], "members": [{"member": "n = 1", "note": "[Bi(H₂O)₈]³⁺ + C₂H₃N₃ ⇌ [Bi(C₂H₃N₃)(H₂O)₇]³⁺ + H₂O.", "ωB97M-V": -0.4, "PBE0-D3(BJ)": 0.4, "r²SCAN-D4": -0.4, "LC-ωPBE-D3(BJ)": 0.6}, {"member": "n = 2", "note": "[Bi(C₂H₃N₃)(H₂O)₇]³⁺ + C₂H₃N₃ ⇌ [Bi(C₂H₃N₃)₂(H₂O)₆]³⁺ + H₂O.", "ωB97M-V": -0.2, "PBE0-D3(BJ)": 0.5, "r²SCAN-D4": -0.2, "LC-ωPBE-D3(BJ)": 0.9}], "agreement": {"margin": 0.5, "all methods": {"on_each_member's_sign": {"agree": 0, "disagree": 0, "too_close_to_tell": 2}, "on_each_pair's_order": {"agree": 0, "disagree": 0, "too_close_to_tell": 1}}, "PBE0-D3(BJ) against ωB97M-V": {"on_each_member's_sign": {"agree": 0, "disagree": 0, "too_close_to_tell": 2}, "on_each_pair's_order": {"agree": 0, "disagree": 0, "too_close_to_tell": 1}, "mean_difference": 0.75, "mean_absolute_difference_as_percent_of_the_mean_size": null, "mean_absolute_difference_in_changes_between_members_as_percent_of_their_mean_size": null}, "r²SCAN-D4 against ωB97M-V": {"on_each_member's_sign": {"agree": 0, "disagree": 0, "too_close_to_tell": 2}, "on_each_pair's_order": {"agree": 0, "disagree": 0, "too_close_to_tell": 1}, "mean_difference": 0.0, "mean_absolute_difference_as_percent_of_the_mean_size": null, "mean_absolute_difference_in_changes_between_members_as_percent_of_their_mean_size": null}, "LC-ωPBE-D3(BJ) against ωB97M-V": {"on_each_member's_sign": {"agree": 0, "disagree": 0, "too_close_to_tell": 2}, "on_each_pair's_order": {"agree": 0, "disagree": 0, "too_close_to_tell": 1}, "mean_difference": 1.05, "mean_absolute_difference_as_percent_of_the_mean_size": null, "mean_absolute_difference_in_changes_between_members_as_percent_of_their_mean_size": null}}}, {"quantity": "the product's shortest bond from the centre to that ligand, in Å", "methods_and_checks": ["B3LYP-D4 in C-PCM water, with no outer waters. Each species' form was chosen by ωB97M-V, allowing for outer waters, and so needn't be its lowest without them, or in another method."], "members": [{"member": "n = 1", "note": "In [Bi(C₂H₃N₃)(H₂O)₇]³⁺.", "B3LYP-D4": 2.473}, {"member": "n = 2", "note": "In [Bi(C₂H₃N₃)₂(H₂O)₆]³⁺.", "B3LYP-D4": 2.475}]}]}